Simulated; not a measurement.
{"material": "amorphous SiO₂/largely crystalline HfO₂ with an oxide layer of 75% In and 25% Ca", "family": "dipole layers between amorphous silica and largely crystalline hafnia", "design": {"dopant": "Ca", "codopant": "In", "share": 75}, "added_cations_1e14_per_cm2": {"Ca": 1.81, "In": 5.44}, "method": "Learned potentials made this structure. NEP89 quenched the two films, and PET-MAD relaxed them, and then, with every mass set to 25 u, melted the middle of the stack at 5000 K, held it at 3200 K for 4.5 ps, cooled it to 1400 K in 9 ps and then to 100 K, and relaxed it. r²SCAN at 500 eV (PAW, Γ point, dipole correction) then relaxed it for up to 12 steps, towards 0.12 eV/Å. Atoms tagged 0 stayed where the potentials put them, and those tagged 2 moved as one body. The undoped stacks' and crystalline oxides' values were calculated beforehand in the DFT code, with the same PAW files. A threshold shift is the vacuum step of a blank, which is the same stack with a layer of HfO₂, less this stack's.", "check_against_measurements": "This method missed its check: for six elements, differences between mean shifts were 0.32 V off, where 0.25 was allowed and predicting no change gives 0.44. That supports a large change's direction, and not its size. The other quantities are unchecked. No measured shift was compared for Ca. No measured shift was compared for In.", "limits": "There is no silicon channel, gate metal or fixed charge, and the layer was put at the interface by hand. The potentials have no explicit long-range electrostatics. PET-MAD's energies favour large dipoles more than r²SCAN's do, so it probably exaggerates differences between layers. The slab's free faces can set its gap. The melt's height is fixed by an assumed volume for each oxide, which the added thickness mostly repeats.", "note": "This is one small glass. Its step scatters from glass to glass by 0.6 to 1.2 V, depending on the layer, so only the mean of many is a prediction. A state's shares are as the DFT code divides it among the atoms, and another division would give other shares.", "zero_of_the_shifts": "The blank only adds HfO₂ to HfO₂, which should shift nothing, yet its vacuum step lies 0.26 ± 0.05 V from that of the stack with no layer, for an unknown cause. So the zero of these shifts is unsure by about that much, and those from the blank were mostly more negative than the measured ones.", "threshold_shift_of_all_cells_V": {"mean": -0.485, "standard_error": 0.079, "cells": 127, "mean_from_the_stack_with_no_layer": -0.219}, "r2SCAN": {"vacuum_step_hafnia_less_silica_eV": -2.409, "slab_gap_eV": 1.958, "highest_filled_state_shares": {"O": 0.94, "Si": 0.05, "Hf": 0.0, "Ca": 0.01, "In": 0.0}, "lowest_empty_state_shares": {"O": 0.57, "Si": 0.03, "Hf": 0.07, "Ca": 0.0, "In": 0.32}, "threshold_shift_V": 1.402, "largest_force_left_eV_per_angstrom": 0.289, "dopants": {"Ca": {"effective_coordination_number": 4.6, "oxygen_bond_angstrom": 2.318, "share_of_its_oxygens_on_Si": 0.36, "share_of_its_oxygens_on_Hf": 0.64}, "In": {"effective_coordination_number": 4.99, "oxygen_bond_angstrom": 2.136, "share_of_its_oxygens_on_Si": 0.36, "share_of_its_oxygens_on_Hf": 0.68}}, "Si_O_Si_bridges": 41, "oxygens_on_one_Si": 14, "O_O_bonds": 0}, "structure_from_the_learned_potentials": {"cell_angstrom": [10.5, 10.5, 29.0], "elements": "O Si O Si O O O O O O Si O Si O O O O Si O Si O O O Si O O Si O O O O Si Si Si O O Si O Si O O O O O O O Si Si Si O Si O Si Si O Si O O O O Si O Si Si O O O O O O Si O O Hf O O Hf Hf Hf Hf O Hf O O Hf O Hf Hf Hf Hf O Hf O O O Hf O O Hf Hf O O O O O O O O O O O Hf Hf O O O O O Hf O Hf Hf O Hf Hf O O O Hf O O O O O O O Hf O O O O O O O O O O Ca O O In O In In In In O In O O O O Ca", "tags": "0111001110100100101001000110011000001110001100011101000001111011111110112112122221121222211112211221122221221212112122212112111222211211111212111111111111111111111", "positions_angstrom": [[3.092, 1.121, 7.712], [8.44, 7.064, 16.114], [5.436, 5.618, 9.842], [5.153, 10.129, 12.646], [2.183, 6.984, 5.921], [3.866, 6.94, 7.961], [7.449, 1.466, 14.902], [8.307, 3.226, 13.347], [1.614, 2.336, 9.586], [9.058, 6.115, 8.63], [2.274, 10.236, 11.45], [5.565, 9.463, 7.554], [1.804, 0.98, 8.677], [0.576, 5.096, 10.082], [3.583, 2.873, 5.898], [0.832, 9.074, 6.559], [8.949, 1.192, 10.227], [8.568, 6.41, 7.12], [2.024, 10.289, 9.816], [7.041, 9.083, 8.115], [3.903, 4.361, 8.195], [9.612, 7.88, 13.185], [1.005, 6.893, 8.232], [4.42, 4.039, 6.681], [9.868, 6.897, 6.23], [7.235, 5.565, 12.12], [5.468, 2.238, 11.061], [9.535, 0.22, 5.551], [8.294, 2.97, 8.18], [10.086, 7.366, 10.661], [3.814, 9.777, 11.802], [8.001, 0.454, 6.084], [0.483, 0.132, 6.286], [3.167, 1.306, 6.107], [6.786, 10.088, 5.346], [8.024, 4.979, 6.497], [1.795, 5.318, 11.126], [5.543, 3.714, 11.824], [8.458, 4.389, 12.148], [7.524, 7.674, 7.362], [7.779, 2.079, 5.905], [0.487, 0.898, 7.733], [7.16, 8.918, 9.673], [9.683, 5.336, 12.52], [7.997, 10.326, 7.613], [5.934, 3.531, 6.887], [3.774, 6.914, 6.317], [8.141, 2.424, 9.706], [2.45, 2.454, 10.961], [1.232, 9.333, 12.254], [7.532, 3.424, 6.829], [2.294, 3.897, 11.685], [3.947, 5.738, 9.068], [5.308, 9.598, 5.957], [4.627, 8.132, 5.605], [0.841, 7.464, 6.708], [4.285, 0.281, 5.539], [3.976, 2.185, 10.501], [6.384, 9.057, 12.534], [9.233, 0.432, 13.156], [8.806, 1.7, 14.013], [4.343, 5.45, 5.853], [10.434, 6.401, 9.361], [5.762, 5.277, 11.37], [8.423, 3.742, 10.708], [1.403, 6.372, 12.301], [4.852, 10.189, 14.259], [2.952, 6.014, 10.264], [6.507, 2.21, 9.866], [1.712, 0.873, 5.474], [10.317, 6.821, 12.217], [2.068, 1.278, 11.997], [3.602, 3.282, 21.647], [0.54, 1.691, 16.712], [2.454, 8.378, 15.651], [8.803, 8.529, 23.602], [0.846, 8.599, 17.243], [10.1, 3.278, 23.23], [2.188, 8.53, 22.129], [4.852, 3.278, 23.232], [6.323, 10.278, 21.84], [6.184, 8.329, 18.308], [7.227, 10.222, 17.836], [8.852, 6.777, 21.644], [8.805, 10.269, 19.354], [8.802, 1.531, 23.602], [10.1, 6.777, 23.23], [10.101, 10.277, 23.231], [7.437, 1.528, 22.126], [7.604, 3.657, 15.627], [2.326, 10.01, 17.805], [3.633, 3.005, 19.556], [7.831, 7.081, 17.666], [8.852, 10.277, 21.644], [3.554, 8.531, 23.605], [3.755, 6.994, 16.404], [5.121, 1.192, 16.615], [3.553, 5.035, 23.606], [2.187, 5.031, 22.13], [1.504, 4.883, 17.929], [2.398, 1.498, 15.899], [0.744, 5.028, 23.652], [3.553, 1.531, 23.604], [8.803, 5.03, 23.603], [1.075, 6.78, 21.841], [3.064, 5.055, 16.413], [8.853, 3.278, 21.644], [5.996, 8.527, 23.65], [7.648, 1.46, 19.873], [6.325, 3.278, 21.841], [3.353, 3.228, 14.373], [4.851, 10.277, 23.231], [3.872, 2.998, 16.272], [7.611, 8.494, 19.926], [5.996, 1.528, 23.653], [10.012, 8.659, 18.797], [1.074, 3.278, 21.843], [1.074, 10.28, 21.842], [7.438, 5.028, 22.126], [2.308, 1.517, 20.063], [2.187, 1.529, 22.13], [8.895, 6.703, 19.511], [2.23, 8.575, 20.09], [7.437, 8.529, 22.127], [3.281, 10.253, 19.57], [2.639, 4.932, 19.764], [5.088, 8.873, 16.64], [3.602, 10.279, 21.646], [4.851, 6.777, 23.23], [6.323, 6.778, 21.839], [3.603, 6.781, 21.646], [7.694, 2.982, 17.44], [7.774, 5.172, 19.98], [0.745, 8.528, 23.654], [4.801, 8.884, 19.549], [4.894, 6.7, 18.087], [6.287, 1.736, 18.283], [2.474, 3.016, 17.911], [0.119, 3.595, 17.268], [0.745, 1.527, 23.654], [10.009, 7.414, 16.212], [5.996, 5.027, 23.652], [2.047, 6.959, 17.81], [5.719, 3.859, 15.406], [7.546, 8.209, 15.254], [5.752, 1.068, 12.144], [10.396, 5.534, 19.031], [9.148, 3.385, 19.246], [4.865, 6.158, 12.39], [9.846, 2.229, 15.133], [3.453, 10.23, 15.932], [4.981, 6.563, 14.9], [4.355, 4.812, 13.894], [0.127, 9.517, 13.956], [3.462, 6.974, 19.571], [6.412, 7.337, 13.623], [4.784, 1.239, 19.532], [6.529, 10.222, 15.645], [5.039, 3.374, 18.152], [0.243, 10.124, 15.906], [8.108, 5.605, 15.455], [10.029, 0.991, 18.352], [8.529, 9.741, 11.085]]}, "structure_after_r2SCAN": {"cell_angstrom": [10.5, 10.5, 29.0], "elements": "O Si O Si O O O O O O Si O Si O O O O Si O Si O O O Si O O Si O O O O Si Si Si O O Si O Si O O O O O O O Si Si Si O Si O Si Si O Si O O O O Si O Si Si O O O O O O Si O O Hf O O Hf Hf Hf Hf O Hf O O Hf O Hf Hf Hf Hf O Hf O O O Hf O O Hf Hf O O O O O O O O O O O Hf Hf O O O O O Hf O Hf Hf O Hf Hf O O O Hf O O O O O O O Hf O O O O O O O O O O Ca O O In O In In In In O In O O O O Ca", "tags": "0111001110100100101001000110011000001110001100011101000001111011111110112112122221121222211112211221122221221212112122212112111222211211111212111111111111111111111", "positions_angstrom": [[3.092, 1.121, 7.712], [7.92, 7.271, 16.088], [5.448, 5.666, 9.764], [4.993, 10.327, 12.552], [2.183, 6.984, 5.921], [3.866, 6.94, 7.961], [7.142, 1.644, 14.813], [8.151, 3.269, 13.211], [1.614, 2.365, 9.538], [9.058, 6.115, 8.63], [2.197, 10.317, 11.433], [5.565, 9.463, 7.554], [1.804, 0.98, 8.677], [0.613, 5.144, 10.065], [3.583, 2.873, 5.898], [0.832, 9.074, 6.559], [8.839, 0.96, 10.076], [8.568, 6.41, 7.12], [1.941, 10.302, 9.81], [7.041, 9.083, 8.115], [3.903, 4.361, 8.195], [9.648, 7.897, 13.233], [1.005, 6.893, 8.232], [4.42, 4.039, 6.681], [9.868, 6.897, 6.23], [7.478, 5.361, 11.533], [5.442, 2.45, 11.071], [9.535, 0.22, 5.551], [8.294, 2.97, 8.18], [10.07, 7.36, 10.694], [3.744, 9.818, 11.678], [8.001, 0.454, 6.084], [0.483, 0.132, 6.286], [3.167, 1.306, 6.107], [6.786, 10.088, 5.346], [8.024, 4.979, 6.497], [1.81, 5.385, 11.105], [5.35, 3.914, 11.864], [8.64, 4.301, 11.985], [7.524, 7.674, 7.362], [7.779, 2.079, 5.905], [0.487, 0.898, 7.733], [7.128, 8.889, 9.672], [9.722, 5.325, 12.582], [7.997, 10.326, 7.613], [5.934, 3.531, 6.887], [3.774, 6.914, 6.317], [8.294, 2.374, 9.703], [2.501, 2.538, 10.863], [1.149, 9.526, 12.327], [7.532, 3.424, 6.829], [2.346, 3.963, 11.616], [3.947, 5.738, 9.068], [5.308, 9.598, 5.957], [4.627, 8.132, 5.605], [0.841, 7.464, 6.708], [4.285, 0.281, 5.539], [4.026, 2.339, 10.342], [6.266, 9.316, 12.517], [9.092, 0.516, 13.232], [8.58, 1.803, 14.0], [4.343, 5.45, 5.853], [10.424, 6.432, 9.363], [5.911, 5.363, 11.248], [9.063, 3.462, 10.709], [1.425, 6.415, 12.303], [4.548, 10.288, 14.149], [3.014, 6.073, 10.307], [6.673, 2.555, 10.098], [1.712, 0.873, 5.474], [10.316, 6.827, 12.262], [2.175, 1.382, 11.936], [2.876, 3.579, 21.518], [0.115, 1.904, 16.785], [1.823, 8.709, 15.448], [8.076, 8.825, 23.472], [0.197, 8.942, 17.335], [9.373, 3.574, 23.1], [1.462, 8.826, 22.0], [4.125, 3.574, 23.102], [5.597, 10.574, 21.71], [5.523, 8.546, 18.171], [6.584, 10.483, 17.743], [8.125, 7.073, 21.515], [8.11, 10.563, 19.276], [8.076, 1.827, 23.472], [9.373, 7.074, 23.1], [9.374, 10.573, 23.101], [6.71, 1.824, 21.997], [7.217, 3.822, 15.514], [1.736, 10.396, 17.671], [2.919, 3.281, 19.411], [7.192, 7.307, 17.589], [8.125, 10.573, 21.515], [2.827, 8.827, 23.476], [3.071, 7.226, 16.233], [4.584, 1.458, 16.455], [2.827, 5.331, 23.476], [1.461, 5.327, 22.001], [0.8, 5.165, 17.793], [1.908, 1.743, 15.713], [0.017, 5.324, 23.523], [2.827, 1.828, 23.475], [8.077, 5.326, 23.473], [0.348, 7.076, 21.712], [2.384, 5.306, 16.355], [8.127, 3.575, 21.514], [5.27, 8.824, 23.52], [6.942, 1.755, 19.765], [5.598, 3.574, 21.712], [2.871, 3.652, 14.236], [4.124, 10.574, 23.102], [3.26, 3.294, 16.084], [6.898, 8.775, 19.819], [5.269, 1.824, 23.523], [9.309, 8.933, 18.796], [0.348, 3.575, 21.713], [0.348, 10.576, 21.712], [6.711, 5.324, 21.997], [1.61, 1.799, 19.934], [1.46, 1.826, 22.001], [8.218, 6.985, 19.421], [1.524, 8.877, 19.928], [6.71, 8.825, 21.997], [2.647, 10.548, 19.453], [1.936, 5.196, 19.606], [4.493, 9.088, 16.495], [2.876, 10.576, 21.517], [4.124, 7.074, 23.101], [5.597, 7.074, 21.71], [2.876, 7.077, 21.516], [7.066, 3.23, 17.339], [7.066, 5.464, 19.867], [0.019, 8.825, 23.524], [4.127, 9.143, 19.397], [4.216, 6.948, 17.935], [5.613, 2.045, 18.156], [1.779, 3.222, 17.734], [-0.569, 3.831, 17.269], [0.019, 1.824, 23.524], [9.469, 7.657, 16.28], [5.269, 5.323, 23.522], [1.41, 7.274, 17.676], [5.328, 4.012, 15.221], [7.06, 8.439, 15.247], [5.553, 1.298, 12.186], [9.735, 5.851, 18.948], [8.463, 3.678, 19.153], [5.211, 6.317, 12.373], [9.486, 2.44, 15.181], [2.976, 10.484, 15.756], [4.262, 6.779, 14.716], [4.194, 4.93, 13.611], [0.021, 9.592, 14.047], [2.775, 7.257, 19.425], [5.767, 7.772, 13.734], [4.101, 1.533, 19.406], [6.106, 10.52, 15.596], [4.364, 3.659, 18.041], [-0.316, 10.384, 15.968], [7.661, 5.802, 15.427], [9.423, 1.222, 18.349], [8.484, 9.633, 11.136]]}, "run_times": ["melt and quench of 2 cells with the learned potential PET-MAD, 64 runs (163 atoms): 2,152 to 5,158 s each on 4 vCPUs (AMD EPYC, Intel Xeon).", "r²SCAN relaxation, 127 runs (163 atoms): 127 to 1,056 s each on 16 vCPUs (AMD EPYC, Intel Xeon).", "HSE06 single point, 4 runs (163 atoms): 449 to 488 s each on 16 vCPUs (AMD EPYC)."]}